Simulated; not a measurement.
{"formula": "YMnRuGe2", "space_group": "I-4m2", "property": "surface energy and work function", "of": {"face": "(1 0 1)", "terminations": ["Mn, with Ge at 0.50 Å beneath it as cut", "Y, with Ru at 0.94 Å beneath it as cut"]}, "method": {"name": "r²SCAN on a slab", "program": "dft", "known_error": "In our r²SCAN tests on four faces of Fe and Ni, work functions were 0.25 to 1.0 eV too low, and Fe's mean surface energy matched measurement; other magnets' are untested."}, "notes": ["The slab was started in the crystal's magnetic order, and no other was tried at the face.", "The surface stress is rough: in our test on one face of a metal, it went from 0.8 to 1.9 N/m with the mesh and the thickness.", "The moments are sizes, for each element's outermost atoms, however deep those lie. Each is within a sphere whose radius is about 0.4 of its atom's shortest bond, so a change in that bond at the face changes the value by that alone.", "The cut breaks 17.3 Y–Ge (3.11 Å), 13.0 Y–Mn (3.36 Å), 8.7 Mn–Ru (2.85 Å), 4.3 Mn–Ge (2.46 Å), 4.3 Ru–Ge (2.46 Å) and 4.3 Y–Ru (3.36 Å) bonds per nm², for the two new faces together.", "The slab's two sides differ, so its energy and stress are their means, and any pair of numbers is in the order of the terminations.", "The slab is bare and stoichiometric. A learned potential (PET-OMat) chose its cut and starting positions, from which r²SCAN relaxed it, with its middle held. A reconstruction may have been missed, and no other thickness was tried.", "The remaining notes are on the crystal's structure and ground state.", "r²SCAN can give a metal moments that are too large, or that the real one lacks, and can choose the wrong order."], "structure": {"cell": {"a": 4.024, "c": 10.745}, "sites": [["Y", "2a", 0, 0, 0], ["Mn", "2c", 0, 0.5, 0.25], ["Ru", "2d", 0, 0.5, 0.75], ["Ge", "4e", 0, 0, 0.382]], "relaxed_in": "r²SCAN", "starting_structure": "a calculated one from the Alexandria database", "slab": {"atoms": 15, "thickness_A": 11.3, "surface_cell": {"a": 4.02, "b": 6.08, "gamma": 109.3}}}, "values": {"mean_surface_energy_J_per_m2": 1.73, "work_function_eV": [4.1, 2.85], "mean_tensile_surface_stress_averaged_over_directions_N_per_m": 0.5, "outer_atoms_move_out_from_slab_middle_A": [{"Mn": -0.2}, {"Y": -0.26}], "moment_within_spheres_of_topmost_atoms_μB": [{"Mn": 3.7}, {"Mn": 3.42}], "their_moment_within_spheres_in_the_crystal_μB": [{"Mn": 3.26}, {"Mn": 3.26}]}, "ground_state": {"method": "r²SCAN", "program": "dft", "energy_above_hull_meV_per_atom": 0, "magnetic_order": "ferromagnetic"}, "notes_on_the_results": {"notes": ["Another cut of this face gives 1.83 J/m², as the mean of its two sides."]}, "run_times": {"this_property": ["The learned potential PET-OMat, first guess at the structure, which DFT may not use (5 atoms): 8 s on 4 vCPUs (AMD EPYC).", "The learned potential PET-OMat, screening and relaxations of candidate slabs, 3 runs (at most 96 atoms): from 30 s (1 face) to 1.9 min (13 faces) on 16 vCPUs (Intel Xeon), summing to 3.1 min.", "r²SCAN relaxation in a fixed cell, 7 runs (spin-polarised, cell with vacuum): from 19 s (10 atoms, 81 k-points, 4 steps) to 3.8 min (40 atoms, 25 k-points, 5 steps) on 16 vCPUs (AMD EPYC), summing to 11 min.", "r²SCAN single point, 14 runs (spin-polarised): from 28 s (10 atoms, 196 k-points, cell with vacuum) to 4.3 min (40 atoms, 49 k-points, cell with vacuum) on 16 vCPUs, summing to 23 min.", "Together these used 9.7 vCPU-hours.", "These runs were for 7 cuts of its faces together."]}}